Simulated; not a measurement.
{"formula": "C10H14N2O5", "space_group": "P1", "property": "effective masses", "method": {"name": "r²SCAN+rVV10 without spin–orbit coupling or phonons, as the bare bands' conductivity masses, averaged over each edge's carriers at 300 K", "program": "The DFT code and BoltzTraP2 26.3.1"}, "notes": ["A carrier's mass is the harmonic mean over directions.", "The distance to the next band is the least at one k-point, among the states within 0.1 eV of the edge.", "A density-of-states mass gives the effective density of states at 300 K, and can lie under the conductivity mass where a band isn't parabolic.", "Values are capped at 50 mₑ. A heavier mass is only rough, and the interpolation's noise can make it far too light.", "Coordinates of k are in the reciprocal axes of the conventional cell.", "The remaining notes are on the crystal's structure and ground state.", "In a crystal of molecules, the gap in r²SCAN+rVV10 was typically 35 to 45% narrower than by G₀W₀ in our tests."], "structure": {"cell": {"a": 5.708, "b": 9.643, "c": 10.397, "alpha": 107, "beta": 100.12, "gamma": 99.74}, "sites": [["C", "1a", 0, 0, 0], ["C", "1a", 0.0013, 0.1338, 0.227], ["C", "1a", 0.0313, 0.9668, 0.7621], ["C", "1a", 0.0809, 0.474, 0.1052], ["C", "1a", 0.1872, 0.0897, 0.3198], ["C", "1a", 0.1998, 0.5959, 0.8623], ["C", "1a", 0.2131, 0.6376, 0.1838], ["C", "1a", 0.2303, 0.4197, 0.0002], ["C", "1a", 0.2731, 0.7494, 0.4364], ["C", "1a", 0.3502, 0.563, 0.98], ["C", "1a", 0.5052, 0.2349, 0.7224], ["C", "1a", 0.5263, 0.588, 0.3491], ["C", "1a", 0.5717, 0.6807, 0.5941], ["C", "1a", 0.6418, 0.5923, 0.476], ["C", "1a", 0.6799, 0.1379, 0.7352], ["C", "1a", 0.7535, 0.1071, 0.8531], ["C", "1a", 0.7537, 0.0215, 0.1693], ["C", "1a", 0.7787, 0.075, 0.6191], ["C", "1a", 0.7932, 0.9113, 0.041], ["C", "1a", 0.8351, 0.5099, 0.4991], ["H", "1a", 0.0713, 0.4078, 0.1737], ["H", "1a", 0.0873, 0.7111, 0.1951], ["H", "1a", 0.1115, 0.3414, 0.9025], ["H", "1a", 0.1165, 0.0824, 0.4093], ["H", "1a", 0.1527, 0.9468, 0.9904], ["H", "1a", 0.214, 0.9794, 0.2657], ["H", "1a", 0.2047, 0.5121, 0.7651], ["H", "1a", 0.2844, 0.7055, 0.8604], ["H", "1a", 0.3343, 0.8168, 0.6466], ["H", "1a", 0.3409, 0.2743, 0.0775], ["H", "1a", 0.3589, 0.1825, 0.6282], ["H", "1a", 0.4269, 0.2587, 0.8125], ["H", "1a", 0.5263, 0.1711, 0.425], ["H", "1a", 0.5323, 0.5588, 0.9616], ["H", "1a", 0.5201, 0.1448, 0.2097], ["H", "1a", 0.5665, 0.5226, 0.2548], ["H", "1a", 0.5996, 0.3415, 0.7178], ["H", "1a", 0.6265, 0.8686, 0.9586], ["H", "1a", 0.6827, 0.1471, 0.9441], ["H", "1a", 0.7059, 0.9681, 0.2437], ["H", "1a", 0.7725, 0.4216, 0.5399], ["H", "1a", 0.8492, 0.8164, 0.0627], ["H", "1a", 0.8845, 0.4591, 0.4024], ["H", "1a", 0.8681, 0.6263, 0.8117], ["H", "1a", 0.8953, 0.4674, 0.0519], ["H", "1a", 0.9985, 0.5849, 0.5747], ["H", "1a", 0.9816, 0.2451, 0.2817], ["H", "1a", 1.0093, 0.936, 0.5578], ["O", "1a", 0.0815, 0.143, 0.1051], ["O", "1a", 0.1082, 0.8151, 0.4217], ["O", "1a", 0.1912, 0.8972, 0.7737], ["O", "1a", 0.3841, 0.6791, 0.1111], ["O", "1a", 0.4114, 0.1998, 0.3609], ["O", "1a", 0.4191, 0.3561, 0.051], ["O", "1a", 0.5688, 0.0911, 0.1265], ["O", "1a", 0.6555, 0.694, 0.7162], ["O", "1a", 0.726, 0.0899, 0.5039], ["O", "1a", 0.9574, 0.5893, 0.8786], ["N", "1a", 0.346, 0.6621, 0.3273], ["N", "1a", 0.396, 0.757, 0.5646], ["N", "1a", 0.9261, 0.0264, 0.8685], ["N", "1a", 0.9445, 0.9901, 0.6408]], "relaxed_in": "r²SCAN+rVV10", "starting_structure": "a measured one from the Crystallography Open Database"}, "values": {"electron_mass_mₑ": 17, "electron_masses_by_direction_mₑ": {"at 28° from [111]": 11, "at 13° from [1−1−1]": 13, "at 2° from [01−1]": "over 50"}, "electron_density_of_states_mass_mₑ": 9.7, "effective_density_of_conduction_states_at_300_K_per_cm3": 7.6e+20, "conduction_bottom_at": "zone-boundary point k = (0, 0.5, −0.5)", "distance_to_the_next_conduction_band_eV": 0.26, "hole_mass_mₑ": 7.5, "hole_masses_by_direction_mₑ": {"along a": 2.7, "at 8° from [01−1]": 45, "at 12° from [111]": "over 50"}, "hole_density_of_states_mass_mₑ": 9.1, "effective_density_of_valence_states_at_300_K_per_cm3": 6.9e+20, "valence_top_at": "zone-boundary point k = (0, 0.5, −0.5)", "distance_to_the_next_valence_band_eV": 0.04}, "ground_state": {"method": "r²SCAN+rVV10", "program": "dft", "energy_above_hull_meV_per_atom": 185, "magnetic_order": "none"}, "notes_on_the_results": {"notes": ["Electrons, whose edge lies at the zone-boundary point k = (0, 0.5, −0.5): 10.9 mₑ at 28° from [111], 12.8 at 13° from [1−1−1] and 95 at 2° from [01−1], with a harmonic mean of 16.6. Their density-of-states mass, with all bands and valleys, is 9.70 mₑ. At the edge's own wavevector, the next band lies 0.42 eV higher. Among the states within 0.1 eV of the edge, that vertical distance falls to about 0.26 eV.", "Holes, whose edge lies at the zone-boundary point k = (0, 0.5, −0.5): 2.69 mₑ along a, 44.9 at 8° from [01−1] and 210 at 12° from [111], with a harmonic mean of 7.52. Their density-of-states mass, with all bands and valleys, is 9.11 mₑ. At the edge's own wavevector, the next band lies 0.08 eV lower. Among the states within 0.1 eV of the edge, that vertical distance falls to about 0.04 eV.", "The remaining notes are on the crystal's structure and ground state.", "Its volume ends 6% smaller than in the measured structure from which it began. The calculation leaves out thermal and zero-point expansion."], "on_the_method": {"known_error": "We have no test on crystals of molecules or on bands as narrow as its electrons' and holes', whose masses depend strongly on the functional, and whose real carriers often hop as small polarons."}}, "run_times": {"this_property": ["r²SCAN+rVV10 single point with band energies, 4 runs (62 atoms, 24 k-points): from 19 s (bands at 58 k-points) to 2.4 min (bands at 320 k-points) on 16 vCPUs, summing to 4.8 min.", "BoltzTraP2, band interpolation and Boltzmann transport (62 atoms, 6 bands, 284 irreducible k-points): 3 s on 4 vCPUs (AMD EPYC).", "Together these used 77 vCPU-minutes."]}}